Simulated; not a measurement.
{"formula": "GdTl3", "space_group": "Pm-3m", "property": "magnetic ground state among collinear orders", "method": {"name": "r²SCAN", "program": "dft", "known_error": "On compounds whose moments are Gd's in our tests, it told rightly whether a magnet has a net moment or is an antiferromagnet in 74 of 88, and gave a net moment to 14 of the 68 antiferromagnets. Its competing phases and elements may have used one too. Put on one zero, their energies agreed within 0.13 meV per atom in nine of ten, but about one magnetic run in fifty ended in another state."}, "notes": ["The moments are spins alone, and a site's is that within a sphere whose radius is about 0.4 of its atom's shortest bond.", "The values with spin–orbit coupling rest on a further run, with no atom moved and the spins started along c. All the others leave it out.", "r²SCAN can choose the wrong magnetic order in a metal."], "caution": "Some of these results are doubtful; see the notes after them.", "values": {"magnetic_order": "antiferromagnetic", "kind_of_order_is_decided_in_this_method": true, "net_moment_μB_per_formula_unit": 0.0, "site_moments_μB": {"Gd": [7.23, -7.23]}, "with_spin_orbit": {"sizes_of_spin_moments_μB": {"Gd": 7.17}}, "without_it_on_the_same_k_points": {"sizes_of_spin_moments_μB": {"Gd": 7.21}}, "list_of_orders": [{"order": "the ground state's order (spins opposed in 2/3 of the Gd–Gd pairs at 4.75 Å)", "energy_meV_per_magnetic_atom": -27}, {"order": "spins opposed in 1/3 of the Gd–Gd pairs at 4.75 Å", "energy_meV_per_magnetic_atom": -26}, {"order": "spins opposed in all of the Gd–Gd pairs at 4.75 Å", "energy_meV_per_magnetic_atom": -6.0}, {"order": "parallel spins", "energy_meV_per_magnetic_atom": 0}]}, "structure": {"cell": {"a": 4.749}, "sites": [["Gd", "1a", 0, 0, 0], ["Tl", "3c", 0, 0.5, 0.5]], "relaxed_in": "r²SCAN", "starting_structure": "a measured one from the Crystallography Open Database"}, "ground_state": {"method": "r²SCAN", "program": "dft", "energy_above_hull_meV_per_atom": 0}, "notes_on_the_results": {"notes": ["By their coarse meshes of k-points, the list's energies can be several meV off.", "Spins are opposed in 2/3 of the Gd–Gd pairs at 4.75 Å and in 2/3 at 6.72 Å. The spins form alternating (110) layers, 3.4 Å apart.", "This is the lowest state found from four collinear starts. The list's distances and energies, per Gd, are from rougher runs with fewer k-points, on the structure relaxed from parallel spins. With the full k-points, and relaxed only where that promised a gain, this state lies 9.1 meV per Gd below parallel spins. Relaxing this order promised next to no gain, so its structure is the one to which the parallel start relaxed."]}}